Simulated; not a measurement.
{"formula": "Sr3NiGa2", "space_group": "Pnma", "property": "orbital make-up of the electronic states", "method": {"name": "r²SCAN, with Löwdin's projections of the states", "program": "our DFT code", "known_error": "In our tests on 61 crystals, our DFT code and VASP agreed within 0.05 eV on a centre and 1 point on a share nine times in ten, but another choice of orbitals often changes a share by 10 to 60% of itself, and typically moves a centre by 0.1 eV, or by 0.3 for an early metal's d and 0.7 for a metal's p."}, "notes": ["Our DFT code projects the states on free atoms' orbitals, made orthogonal by Löwdin's method, and our own script averages over energy, so counts and shares are approximate.", "A shell's centre is the mean energy of the middle 80% of its filled states, over all its element's atoms, and its marks are the means around their 10% and 90% points. Its count includes its share of the bonds, so a formally empty shell has one too.", "Energies are from the Fermi level, and states are counted down to −12 eV, or −17 for Ga 4s and Ga 4p. A shell may have gaps between its marks, so its centre is a mean and needn't be a level. Weight in a distant band can pull a mark far out, and the centre too.", "Densities of states are of both spins, and are converged to about 5%, except beside narrow peaks and in dips. Those at the Fermi level are averaged over about 0.1 eV, so beside a steep edge they take in its tail.", "The rest of the states lies in shells that aren't named, such as most elements' outer s, or in no orbital, as between the atoms. Most metals' empty p shells aren't projected on, so their neighbours' counts and shares take in part of that weight.", "The empty d shell of Sr is projected on for the shares, and not for the counts.", "The d shell of Sr is wide enough to take in part of the neighbours' states, so its weight at the Fermi level can be too high."], "structure": {"cell": {"a": 12.389, "b": 4.479, "c": 12.936}, "sites": [["Sr", "4c", 0.0719, 0.25, 0.121], ["Sr", "4c", 0.1975, 0.25, 0.7978], ["Sr", "4c", 0.3937, 0.25, 0.057], ["Ni", "4c", 0.123, 0.25, 0.3585], ["Ga", "4c", 0.275, 0.25, 0.4754], ["Ga", "4c", 0.4463, 0.25, 0.816]], "relaxed_in": "r²SCAN", "starting_structure": "a calculated one from the Alexandria database"}, "values": {"filled_shells": {"Ni 3d": {"electrons_per_atom": 9.0, "centre_eV": -1.68, "lower_mark_eV": -2.2, "upper_mark_eV": -0.9}, "Ga 4s": {"electrons_per_atom": 1.6, "centre_eV": -6.01, "lower_mark_eV": -6.9, "upper_mark_eV": -3.2}, "Ga 4p": {"electrons_per_atom": 3.0, "centre_eV": -1.42, "lower_mark_eV": -2.8, "upper_mark_eV": -0.2}}, "states_at_the_fermi_level_per_eV_per_atom": 0.87, "mean_states_per_eV_per_atom_in_ranges_from_the_fermi_level": {"−1.5 to 0 eV": 0.72, "−0.3 to 0 eV": 0.71, "0 to 0.3 eV": 0.81, "0 to 1.5 eV": 0.76}, "shares_at_the_fermi_level_percent": {"Ga 4p": 46, "Sr 4d": 33, "Ni 3d": 13, "Ga 4s": 1, "the rest": 7}, "states_at_the_fermi_level_per_eV_per_atom_of_its_element": {"Sr 4d": 0.58, "Ni 3d": 0.66, "Ga 4s": 0.025, "Ga 4p": 1.21}}, "ground_state": {"method": "r²SCAN", "program": "our DFT code", "energy_above_hull_meV_per_atom": 68, "magnetic_order": "none"}, "notes_on_the_results": {"notes": ["Within 1.5 eV of the Fermi level the density of states, per eV and atom and averaged over about 0.1 eV, is highest (1.89) at the lower end of that range. Within 1.5 eV of the Fermi level it is lowest (0.58) at +1.30 eV."]}, "run_times": {"this_property": ["Our DFT code, r²SCAN single point with density of states, 2 runs (24 atoms, 72 k-points, 450-point k-mesh for the density of states): 3.2 to 3.3 min each on 16 vCPUs (Intel Xeon).", "Of these, the runs added for the analysis of the shells (methods run: r²SCAN) used 52 vCPU-minutes.", "Of these, the runs added for the analysis of the Fermi level (methods run: r²SCAN) used 53 vCPU-minutes.", "A calculation may also rest on runs that weren't added for it."]}}